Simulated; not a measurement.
{"series": "Core levels after adsorption of RuCp2 on the bare nonpolar faces of hexagonal semiconductors", "what_changes": "the compound", "about": "These values are gathered from the members' own records, and the series may have further members that aren't given here. A pair of members is compared in the methods that have both. The methods disagree on it if two put it in opposite orders, each by more than any stated margin, and it's otherwise too close to tell if one is within that margin. Signs are counted likewise. A percentage is null where the mean size is within the margin. Agreement between methods doesn't show that they're right.", "quantities": [{"quantity": "Ru 3d5/2 binding energy from the clean face's vacuum level, in eV", "methods_and_checks": ["Plane-wave PAW DFT in VASP 6.6.1, as the difference of total energies with and without a core hole, corrected on a surface for the hole's periodic images. Each functional takes the same structure, which r²SCAN+rVV10 in our DFT code relaxed, mostly from a learned potential's proposal. Each element's binding energies are tied to one measured line, so the functionals' agreement on their size shows little, and it's their changes between members that test them. The runs have a frozen core, and on our test molecules r²SCAN's 2p shifts of Al, Si, P and S were on average 6 to 7% larger than all-electron PySCF's, by up to 0.6 eV, and some metals' were off by as large a share or more. A small shift whose initial- and final-state parts nearly cancel can be off by a larger one. A member with unlike atoms of an element gives the sort that its note names. Unless the quantity names an element, that atom can be of another element from one member to the next, as the one that binds comes first. Outside metals each face has its own zero, its vacuum level, so a change of binding energy between faces includes that of their potentials, and spectra wouldn't show it as it stands. Members can differ in their site and coverage, and their own records have the known errors."], "members": [{"member": "bare AlN(10-10)", "note": "3d5/2 of Ru in RuCp2, bonded to 5 C, and to 2 N and 2 Al of the surface; its own record has a doubt; its sort is unchecked against measurements", "r²SCAN": 286.14, "HSE06": 286.3, "PBEsol": 285.96}, {"member": "bare GaN(10-10)", "note": "3d5/2 of Ru in RuCp2, bonded to 9 C, and to Ga of the surface; its own record has a doubt; its sort is unchecked against measurements", "r²SCAN": 285.41, "HSE06": 285.32, "PBEsol": 285.32}], "agreement": {"margin": 0.1, "all methods": {"on_each_member's_sign": {"agree": 2, "disagree": 0}, "on_each_pair's_order": {"agree": 1, "disagree": 0}}, "HSE06 against r²SCAN": {"on_each_member's_sign": {"agree": 2, "disagree": 0}, "on_each_pair's_order": {"agree": 1, "disagree": 0}, "mean_difference": 0.035, "mean_absolute_difference_as_percent_of_the_mean_size": 0.0, "mean_absolute_difference_in_changes_between_members_as_percent_of_their_mean_size": 34.2}, "PBEsol against r²SCAN": {"on_each_member's_sign": {"agree": 2, "disagree": 0}, "on_each_pair's_order": {"agree": 1, "disagree": 0}, "mean_difference": -0.135, "mean_absolute_difference_as_percent_of_the_mean_size": 0.0, "mean_absolute_difference_in_changes_between_members_as_percent_of_their_mean_size": 12.3}}}, {"quantity": "shift from free RuCp2's Ru bonded to 10 C, in eV", "methods_and_checks": ["Plane-wave PAW DFT in VASP 6.6.1, as the difference of total energies with and without a core hole, corrected on a surface for the hole's periodic images. Each functional takes the same structure, which r²SCAN+rVV10 in our DFT code relaxed, mostly from a learned potential's proposal. Each element's binding energies are tied to one measured line, so the functionals' agreement on their size shows little, and it's their changes between members that test them. The runs have a frozen core, and on our test molecules r²SCAN's 2p shifts of Al, Si, P and S were on average 6 to 7% larger than all-electron PySCF's, by up to 0.6 eV, and some metals' were off by as large a share or more. A small shift whose initial- and final-state parts nearly cancel can be off by a larger one. A member with unlike atoms of an element gives the sort that its note names. Unless the quantity names an element, that atom can be of another element from one member to the next, as the one that binds comes first. Outside metals each face has its own zero, its vacuum level, so a change of binding energy between faces includes that of their potentials, and spectra wouldn't show it as it stands. Members can differ in their site and coverage, and their own records have the known errors."], "members": [{"member": "bare AlN(10-10)", "note": "3d5/2 of Ru in RuCp2, bonded to 5 C, and to 2 N and 2 Al of the surface; counted from free RuCp2's Ru bonded to 10 C; its own record has a doubt; its sort is unchecked against measurements", "r²SCAN": 0.37, "HSE06": 0.53, "PBEsol": 0.25}, {"member": "bare GaN(10-10)", "note": "3d5/2 of Ru in RuCp2, bonded to 9 C, and to Ga of the surface; counted from free RuCp2's Ru bonded to 10 C; its own record has a doubt; its sort is unchecked against measurements", "r²SCAN": -0.35, "HSE06": -0.45, "PBEsol": -0.4}], "agreement": {"margin": 0.1, "all methods": {"on_each_member's_sign": {"agree": 2, "disagree": 0}, "on_each_pair's_order": {"agree": 1, "disagree": 0}}, "HSE06 against r²SCAN": {"on_each_member's_sign": {"agree": 2, "disagree": 0}, "on_each_pair's_order": {"agree": 1, "disagree": 0}, "mean_difference": 0.03, "mean_absolute_difference_as_percent_of_the_mean_size": 36.1, "mean_absolute_difference_in_changes_between_members_as_percent_of_their_mean_size": 36.1}, "PBEsol against r²SCAN": {"on_each_member's_sign": {"agree": 2, "disagree": 0}, "on_each_pair's_order": {"agree": 1, "disagree": 0}, "mean_difference": -0.085, "mean_absolute_difference_as_percent_of_the_mean_size": 23.6, "mean_absolute_difference_in_changes_between_members_as_percent_of_their_mean_size": 9.7}}}, {"quantity": "C 1s binding energy from the clean face's vacuum level, in eV", "methods_and_checks": ["Plane-wave PAW DFT in VASP 6.6.1, as the difference of total energies with and without a core hole, corrected on a surface for the hole's periodic images. Each functional takes the same structure, which r²SCAN+rVV10 in our DFT code relaxed, mostly from a learned potential's proposal. Each element's binding energies are tied to one measured line, so the functionals' agreement on their size shows little, and it's their changes between members that test them. The runs have a frozen core, and on our test molecules r²SCAN's 2p shifts of Al, Si, P and S were on average 6 to 7% larger than all-electron PySCF's, by up to 0.6 eV, and some metals' were off by as large a share or more. A small shift whose initial- and final-state parts nearly cancel can be off by a larger one. A member with unlike atoms of an element gives the sort that its note names. Unless the quantity names an element, that atom can be of another element from one member to the next, as the one that binds comes first. Outside metals each face has its own zero, its vacuum level, so a change of binding energy between faces includes that of their potentials, and spectra wouldn't show it as it stands. Members can differ in their site and coverage, and their own records have the known errors."], "members": [{"member": "bare AlN(10-10)", "note": "1s of C in RuCp2, bonded to H and 2 C, and to Al of the surface; its own record has a doubt; its sort is unchecked against measurements", "r²SCAN": 289.46, "HSE06": 289.47, "PBEsol": 289.53}, {"member": "bare GaN(10-10)", "note": "1s of C in RuCp2, bonded to H and 2 C, and to N of the surface; its own record has a doubt; its sort is unchecked against measurements", "r²SCAN": 290.58, "HSE06": 290.62, "PBEsol": 290.64}], "agreement": {"margin": 0.1, "all methods": {"on_each_member's_sign": {"agree": 2, "disagree": 0}, "on_each_pair's_order": {"agree": 1, "disagree": 0}}, "HSE06 against r²SCAN": {"on_each_member's_sign": {"agree": 2, "disagree": 0}, "on_each_pair's_order": {"agree": 1, "disagree": 0}, "mean_difference": 0.025, "mean_absolute_difference_as_percent_of_the_mean_size": 0.0, "mean_absolute_difference_in_changes_between_members_as_percent_of_their_mean_size": 2.7}, "PBEsol against r²SCAN": {"on_each_member's_sign": {"agree": 2, "disagree": 0}, "on_each_pair's_order": {"agree": 1, "disagree": 0}, "mean_difference": 0.065, "mean_absolute_difference_as_percent_of_the_mean_size": 0.0, "mean_absolute_difference_in_changes_between_members_as_percent_of_their_mean_size": 0.9}}}, {"quantity": "shift from free RuCp2's C bonded to H, 2 C and Ru, in eV", "methods_and_checks": ["Plane-wave PAW DFT in VASP 6.6.1, as the difference of total energies with and without a core hole, corrected on a surface for the hole's periodic images. Each functional takes the same structure, which r²SCAN+rVV10 in our DFT code relaxed, mostly from a learned potential's proposal. Each element's binding energies are tied to one measured line, so the functionals' agreement on their size shows little, and it's their changes between members that test them. The runs have a frozen core, and on our test molecules r²SCAN's 2p shifts of Al, Si, P and S were on average 6 to 7% larger than all-electron PySCF's, by up to 0.6 eV, and some metals' were off by as large a share or more. A small shift whose initial- and final-state parts nearly cancel can be off by a larger one. A member with unlike atoms of an element gives the sort that its note names. Unless the quantity names an element, that atom can be of another element from one member to the next, as the one that binds comes first. Outside metals each face has its own zero, its vacuum level, so a change of binding energy between faces includes that of their potentials, and spectra wouldn't show it as it stands. Members can differ in their site and coverage, and their own records have the known errors."], "members": [{"member": "bare AlN(10-10)", "note": "1s of C in RuCp2, bonded to H and 2 C, and to Al of the surface; counted from free RuCp2's C bonded to H, 2 C and Ru; its own record has a doubt; its sort is unchecked against measurements", "r²SCAN": -0.62, "HSE06": -0.7, "PBEsol": -0.69}, {"member": "bare GaN(10-10)", "note": "1s of C in RuCp2, bonded to H and 2 C, and to N of the surface; counted from free RuCp2's C bonded to H, 2 C and Ru; its own record has a doubt; its sort is unchecked against measurements", "r²SCAN": 0.49, "HSE06": 0.45, "PBEsol": 0.42}], "agreement": {"margin": 0.1, "all methods": {"on_each_member's_sign": {"agree": 2, "disagree": 0}, "on_each_pair's_order": {"agree": 1, "disagree": 0}}, "HSE06 against r²SCAN": {"on_each_member's_sign": {"agree": 2, "disagree": 0}, "on_each_pair's_order": {"agree": 1, "disagree": 0}, "mean_difference": -0.06, "mean_absolute_difference_as_percent_of_the_mean_size": 10.8, "mean_absolute_difference_in_changes_between_members_as_percent_of_their_mean_size": 3.6}, "PBEsol against r²SCAN": {"on_each_member's_sign": {"agree": 2, "disagree": 0}, "on_each_pair's_order": {"agree": 1, "disagree": 0}, "mean_difference": -0.07, "mean_absolute_difference_as_percent_of_the_mean_size": 12.6, "mean_absolute_difference_in_changes_between_members_as_percent_of_their_mean_size": 0.0}}}, {"quantity": "shift from the substrate's own line, of a surface atom that the species has changed, in eV", "methods_and_checks": ["Plane-wave PAW DFT in VASP 6.6.1, as the difference of total energies with and without a core hole, corrected on a surface for the hole's periodic images. Each functional takes the same structure, which r²SCAN+rVV10 in our DFT code relaxed, mostly from a learned potential's proposal. Each element's binding energies are tied to one measured line, so the functionals' agreement on their size shows little, and it's their changes between members that test them. The runs have a frozen core, and on our test molecules r²SCAN's 2p shifts of Al, Si, P and S were on average 6 to 7% larger than all-electron PySCF's, by up to 0.6 eV, and some metals' were off by as large a share or more. A small shift whose initial- and final-state parts nearly cancel can be off by a larger one. A member with unlike atoms of an element gives the sort that its note names. Unless the quantity names an element, that atom can be of another element from one member to the next, as the one that binds comes first. Outside metals each face has its own zero, its vacuum level, so a change of binding energy between faces includes that of their potentials, and spectra wouldn't show it as it stands. Members can differ in their site and coverage, and their own records have the known errors."], "members": [{"member": "bare AlN(10-10)", "note": "2p3/2 of surface Al bonded to 3 N, and to C of the species; its own record has a doubt; its sort is unchecked against measurements", "r²SCAN": 0.39, "HSE06": 0.44, "PBEsol": 0.38}, {"member": "bare GaN(10-10)", "note": "2p3/2 of surface Ga bonded to 3 N, and to Ru of the species; its own record has a doubt; its sort is unchecked against measurements", "r²SCAN": -0.27, "HSE06": -0.24, "PBEsol": -0.24}], "agreement": {"margin": 0.1, "all methods": {"on_each_member's_sign": {"agree": 2, "disagree": 0}, "on_each_pair's_order": {"agree": 1, "disagree": 0}}, "HSE06 against r²SCAN": {"on_each_member's_sign": {"agree": 2, "disagree": 0}, "on_each_pair's_order": {"agree": 1, "disagree": 0}, "mean_difference": 0.04, "mean_absolute_difference_as_percent_of_the_mean_size": 12.1, "mean_absolute_difference_in_changes_between_members_as_percent_of_their_mean_size": 3.0}, "PBEsol against r²SCAN": {"on_each_member's_sign": {"agree": 2, "disagree": 0}, "on_each_pair's_order": {"agree": 1, "disagree": 0}, "mean_difference": 0.01, "mean_absolute_difference_as_percent_of_the_mean_size": 6.1, "mean_absolute_difference_in_changes_between_members_as_percent_of_their_mean_size": 6.1}}}]}